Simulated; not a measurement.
{"formula": "FrPu2F8", "space_group": "C2/m", "property": "magnetic ground state among collinear orders", "method": {"name": "r²SCAN", "program": "dft", "known_error": "On compounds of Ce, Yb and the actinides in our tests, it told rightly whether a magnet has a net moment or is an antiferromagnet in 29 of 41, and gave moments to 30 of 43 that have no magnetic order."}, "notes": ["The moments are spins alone, and a site's is that within a sphere whose radius is about 0.4 of its atom's shortest bond.", "The values with spin–orbit coupling rest on a further run, with no atom moved and the spins started along c. All the others leave it out. A small change in an actinide's spin doesn't show that the coupling matters little.", "The polarisation is averaged over about 0.1 eV.", "Nearly all the compounds of Fr from which the hull is built are copies of like elements' compounds, so a missing competing phase is likelier than usual.", "A partly filled 5f shell has several states in r²SCAN, and a calculation can end in one that is up to 0.1 eV per atom above the lowest, with another gap and another ranking of the magnetic orders.", "The moments on plutonium are the spins alone, without the orbital moment, which opposes the spin and is usually as large or larger. The real moments on plutonium, and their order, may be quite different, or they may vanish. With five 5f electrons plutonium's real moment is about 1 μB at most, and with six it is zero, so a larger spin here doesn't mean a larger real moment.", "r²SCAN can give a metal moments that are too large, or that the real one lacks, and can choose the wrong order."], "caution": "Some of these results are doubtful; see the notes after them.", "values": {"magnetic_order": "ferromagnetic", "kind_of_order_is_decided_in_this_method": false, "net_moment_μB_per_formula_unit": 9.0, "magnetisation_T": 0.57, "site_moments_μB": {"Pu": 4.02}, "spin_polarisation_at_fermi_level_percent": 100, "whole_band_gap_of_the_insulating_spin_eV": 5.5, "with_spin_orbit": {"sizes_of_spin_moments_μB": {"Pu": 3.86}, "net_spin_moment_μB_per_formula_unit": 8.69}, "without_it_on_the_same_k_points": {"sizes_of_spin_moments_μB": {"Pu": 4.02}, "net_spin_moment_μB_per_formula_unit": 9.0}, "list_of_orders_from_another_structure_or_filling": [{"order": "spins opposed in none of the Pu–Pu pairs at 3.94 Å, half at 3.99 Å and none at 4.54 Å", "energy_meV_per_magnetic_atom": -53}, {"order": "spins opposed in all of the Pu–Pu pairs at 3.94 Å, half at 3.99 Å and none at 4.54 Å", "energy_meV_per_magnetic_atom": -52}, {"order": "spins opposed in none of the Pu–Pu pairs at 3.94 Å, half at 3.99 Å and all at 4.54 Å", "energy_meV_per_magnetic_atom": -45}, {"order": "spins opposed in all of the Pu–Pu pairs at 3.94 Å, half at 3.99 Å and all at 4.54 Å", "energy_meV_per_magnetic_atom": -41}, {"order": "parallel spins", "energy_meV_per_magnetic_atom": 0}]}, "structure": {"cell": {"a": 7.177, "b": 11.389, "c": 4.53, "beta": 96.45}, "sites": [["Fr", "2a", 0, 0, 0], ["Pu", "4h", 0, 0.3269, 0.5], ["F", "4g", 0, 0.2836, 0], ["F", "4i", 0.4101, 0, 0.2521], ["F", "8j", 0.1889, 0.153, 0.5593]], "relaxed_in": "r²SCAN", "starting_structure": "a guess, made by putting other elements into another crystal's structure, with its cell estimated from like compounds, by learned potentials and a fit to DFT's volumes"}, "ground_state": {"method": "r²SCAN", "program": "dft", "energy_above_hull_meV_per_atom": 0}, "notes_on_the_results": {"notes": ["By their coarse meshes of k-points, the list's energies can be several meV off.", "The magnetic order is undecided, since the lowest states are too close to rank with confidence. One of them has opposed spins and no net moment, and the values are for another. The pairs that F bridges at over 140° are Pu–F–Pu at 4.53 Å (155°).", "This is the lowest state found from 12 collinear starts. The list's distances and energies, per Pu, are from rougher runs with fewer k-points, on the structure to which parallel spins first relaxed. With the two compared states relaxed and with the full k-points, the best other state lies 2.1 meV per Pu higher. The list leaves out further states, from −0.8 up.", "Parallel spins gain 66 meV per Pu by a distortion that changes the crystal's symmetry, to which an opposed order led, and the comparison allows for that. Much of that gain may come from another filling of the f orbitals, and not from the atoms' moves.", "A distortion to a lower symmetry strains the crystal by up to 0.6% and shifts atoms by up to 0.05 Å, which is averaged out in the structure that is given. Before that averaging, Pu has 8 F at 2.29 to 2.40 Å.", "The list is from before parallel spins gained 66 meV per Pu, so its differences hold much of that gain, and aren't couplings of the spins.", "The ground state's Fermi level lies about 0.1 eV above a gap of about 1.1 eV, with 1 electron between them for every 11 atoms. It is a half-metal, with its gap in the minority spin. r²SCAN puts the filled 5f levels of plutonium too high and the empty ones too low, which can close a gap, and then makes its magnetic order and spin polarisation unreliable. Such salts are usually insulators, so the real crystal may well have a gap."]}}